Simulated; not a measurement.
{"formula": "Ba4Al3Si5", "space_group": "P-6m2", "property": "electric field gradients and quadrupole couplings", "method": {"name": "r²SCAN", "program": "dft", "known_error": "In our tests on 74 crystals, 83 quadrupole couplings of various elements lay typically 10% from the measured ones, and within 25% four times in five, though small ones can be far off."}, "notes": ["The gradients are for atoms at rest. Vzz is the tensor's principal value of largest size. A coupling is the size of eQVzz/h, for the isotope's tabulated quadrupole moment Q (Stone, IAEA, INDC(NDS)-0833, 2021). A site's number counts its element's sites in the structure's order."], "caution": "Some of these results are doubtful; see the notes after them.", "values": {"sites": {"Ba1": {"Vzz_1e21_V_per_m2": -2.32, "asymmetry": 0.0, "isotope": "137Ba", "quadrupole_coupling_size_MHz": 13.3, "highest_NQR_line_MHz": 6.63}, "Ba2": {"Vzz_1e21_V_per_m2": -2.54, "asymmetry": 0.0, "isotope": "137Ba", "quadrupole_coupling_size_MHz": 14.5, "highest_NQR_line_MHz": 7.24}, "Al1": {"Vzz_1e21_V_per_m2": 0.89, "asymmetry": 0.0, "Vzz_axis": "along c", "isotope": "27Al", "quadrupole_coupling_size_MHz": 3.15, "highest_NQR_line_MHz": 0.944}, "Al2": {"Vzz_1e21_V_per_m2": 1.01, "asymmetry": 0.0, "Vzz_axis": "along c", "isotope": "27Al", "quadrupole_coupling_size_MHz": 3.57, "highest_NQR_line_MHz": 1.07}, "Si1": {"Vzz_1e21_V_per_m2": -3.85, "asymmetry": 0.0}, "Si2": {"Vzz_1e21_V_per_m2": 0.14, "asymmetry": 0.0}, "Si3": {"Vzz_1e21_V_per_m2": -4.02, "asymmetry": 0.0}, "Si4": {"Vzz_1e21_V_per_m2": 0.26, "asymmetry": 0.0}}}, "structure": {"cell": {"a": 4.276, "c": 20.656}, "sites": [["Ba", "2g", 0, 0, 0.1264], ["Ba", "2g", 0, 0, 0.3815], ["Al", "1c", "1/3", "2/3", 0], ["Al", "2i", "2/3", "1/3", 0.2519], ["Si", "1d", "1/3", "2/3", 0.5], ["Si", "1e", "2/3", "1/3", 0], ["Si", "1f", "2/3", "1/3", 0.5], ["Si", "2h", "1/3", "2/3", 0.2525]], "relaxed_in": "r²SCAN", "starting_structure": "a calculated one, made by putting other elements into a structure from the Materials Project or the Crystallography Open Database and relaxing it with the learned potential PET-OMat"}, "ground_state": {"method": "r²SCAN", "program": "dft", "energy_above_hull_meV_per_atom": 11, "magnetic_order": "none"}, "notes_on_the_results": {"notes": ["At Al1, a coarser mesh of k-points changes the gradient by 8%.", "By Löwdin's projections, Al1's p orbital along the axis of Vzz holds 0.80 electrons, and the two across it 0.69 each on average; Al2's p orbital along the axis of Vzz holds 0.80 electrons, and the two across it 0.69 each on average. These counts move charge from anions to cations, so they compare only between sites with like neighbours, and to about 0.03 electron. In our tests an imbalance of under 0.2 electron followed the gradient poorly.", "At Ba1, Ba2, Si1, Si2, Si3 and Si4, a coarser mesh of k-points may change the gradient by up to a quarter, or by 0.04 × 10²¹ V/m² where it is small."]}, "run_times": {"this_property": ["r²SCAN single point with electric field gradients (12 atoms, 900 k-points): 13 s on 16 vCPUs (AMD EPYC).", "r²SCAN single point with electric field gradients (12 atoms, 432 k-points): 18 s on 4 vCPUs (AMD EPYC).", "r²SCAN single point (12 atoms, 432 k-points): 28 s on 4 vCPUs (AMD EPYC).", "Together these used 6.5 vCPU-minutes."]}}